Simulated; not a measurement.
{"formula": "NaY2PaS6", "space_group": "R3", "property": "band gap", "method": {"name": "HSE06, without phonons or spin–orbit coupling, but for the values that name the coupling", "program": "dft", "known_error": "In our three tests on gaps that end in an empty f level, HSE06 without spin–orbit coupling lay 0 to 1.1 eV above the measured optical gap."}, "notes": ["The change that spin–orbit coupling makes to the gap is from HSE06 made self-consistent with it.", "Coordinates of k are in the reciprocal axes of the conventional cell.", "The remaining notes are on the crystal's structure and ground state.", "Few compounds of Pa have been made, so a missing competing phase is likelier than usual."], "values": {"band_gap_eV": 3.35, "gap_type": "direct", "valence_top_at": "zone-boundary point k = (0.5, 0, 0.5)", "conduction_bottom_at": "zone-boundary point k = (0.5, 0, 0.5)", "least_direct_gap_eV": 3.35, "band_gap_with_spin_orbit_eV": 3.2, "gap_type_with_spin_orbit": "indirect, but nearly direct", "least_direct_gap_with_spin_orbit_eV": 3.23}, "structure": {"cell": {"a": 6.895, "c": 18.491}, "sites": [["Na", "3a", 0, 0, 0], ["Y", "3a", 0, 0, 0.2041], ["Y", "3a", 0, 0, 0.7141], ["Pa", "3a", 0, 0, 0.5161], ["S", "9b", 0.0118, 0.3595, 0.778], ["S", "9b", 0.0548, 0.6911, 0.276]], "relaxed_in": "r²SCAN+rVV10", "starting_structure": "a calculated one from the Alexandria database"}, "ground_state": {"method": "r²SCAN+rVV10", "program": "dft", "energy_above_hull_meV_per_atom": 50, "band_gap_eV": 2.35, "band_gap_with_spin_orbit_eV": 2.19, "magnetic_order": "none"}, "run_times": {"this_property": ["HSE06 single point with band energies, 2 runs (10 atoms): 36 s (16 k-points, bands at 3 k-points) and 60 s (50 k-points, bands at 4 k-points) on 16 vCPUs (Intel Xeon).", "HSE06+SOC single point with band energies (10 atoms, 16 k-points, bands at 3 k-points): 1.9 min on 16 vCPUs (Intel Xeon).", "Together these used 57 vCPU-minutes."]}}